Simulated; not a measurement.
{"material": "amorphous Mg₀.₆Lu₀.₄O₁.₀₃N₀.₁₁ on Ge", "family": "amorphous insulators on silicon, germanium and other cubic channels", "design": {"channel": "Ge", "host": "Mg", "guest": "Lu", "share": 0.4, "nitrogen": 0.1}, "what": "one periodic stack of amorphous Mg₀.₆Lu₀.₄O₁.₀₃N₀.₁₁ and Ge(001), with two interfaces", "formula": "Lu27Mg40Ge88N9O83", "method": "A stack is periodic, with two abrupt interfaces on Ge(001), and has no native oxide, interlayer, hydrogen or fixed charge. The insulator has just enough extra anions to take the electrons of the faces' cut bonds. The insulator was melted and quenched between the faces by the learned potential PET-MAD, with every mass set to 25 u, under restraints that keep the channel whole, its back bonds free of anions, the anions apart and the film unpolarised. Then r²SCAN relaxed it for up to about eight steps at one k-point, with the channel's inner planes held, and lined up the two sides by the potentials at their atoms. The insulator's edges are medians over 6 cells of the glass alone, which PET-MAD quenched and r²SCAN relaxed. They are from PBE0 with 1/ε∞ of exact exchange, in one snapshot of PET-MAD's zero-point and 300 K vibrations. The channel's edges are HSE06's at r²SCAN's lattice, with the valence edge raised as spin–orbit coupling raises r²SCAN's. The code is our DFT code, but for the channel's lattice and spin–orbit shift and the glass's ε∞, which are VASP's.", "check_against_measurements": {"summary": "This method failed its check, against internal photoemission from one group on 12 channels and photoemission from seven groups on silicon. Between channels, a change in the insulator's conduction edge over the channel's valence edge was 0.68 eV off (root mean square), where 0.5 was allowed and predicting no change gives 0.70. A change of insulator was 0.69 eV off for electrons, against 0.64, and 0.87 for holes, against 0.92. Without silica, both were about twice as far off as predicting no change. Against internal photoemission, the conduction edges of insulators other than silica lay 0.5 eV too low on silicon, on average, and 0.5 eV too high on germanium. Barriers for holes were 0.7 eV too high on average, and Al₂O₃'s and HfO₂'s on silicon 0.9 to 2.3 eV too high. Nine of the alloy channels weren't compared, SiGe among them. The channel's gap, which the barrier for electrons subtracts, is unchecked, as are the density, the permittivity and the bonds.", "properties": {}}, "caveats": ["The potential feels no long-range field, and it sets where the ions near the interface end up, and so the interface's dipole. Melting eight pairs again in r²SCAN moved their mean barriers by up to 0.7 eV, and the standard errors leave that out.", "A stack has a gap if r²SCAN gives it over 0.3 eV at its one k-point. The others are averaged in, and the mean is unsound if they are the majority.", "By our own rule, a cell is partly crystallised if its cations' strongest Bragg peak is over half a perfect crystal's. Glassy ones have 0.15 to 0.4 of it, and some lie between.", "The hybrid's gaps of these glasses can miss those of real films by about 2 eV either way. Silica's is 9.9 eV against a measured 8.9 (Afanas'ev and Stesmans, 2000)."], "this_stack": {"electron_barrier_ev": 2.484, "hole_barrier_ev": 1.453, "r2scan_gap_at_one_k_point_ev": 0.066}, "mean_of_all_stacks": {"electron_barrier_ev": 2.326, "hole_barrier_ev": 1.612, "percent_with_a_gap": 50.0}, "partly_crystallised": false, "strongest_bragg_peak_of_the_cations": 0.238, "mean_atom_of_the_channel_faces": {"bonds_to_insulator_anions": 1.875, "bonds_to_insulator_cations": 0.188, "bonds_along_the_face": 0.125, "share_with_under_four_bonds": 0.0}, "largest_force_left_ev_angstrom": 0.319, "quench_ps": 14.7, "structure_from_learned_potential": {"lattice_angstrom": [[11.361, 0.0, 0.0], [0.0, 11.361, 0.0], [0.0, 0.0, 32.581]], "sites_fractional": [["Ge", 0.0271, 0.0128, 0.4446], ["Ge", 0.2455, 0.2228, 0.4411], ["Ge", 0.9952, 0.5156, 0.4306], ["Ge", 0.2783, 0.7868, 0.4396], ["Ge", 0.48, 0.9851, 0.4404], ["Ge", 0.7773, 0.2854, 0.4421], ["Ge", 0.4958, 0.5411, 0.4437], ["Ge", 0.7324, 0.7419, 0.4273], ["Ge", 0.1362, 0.3755, 0.3973], ["Ge", 0.3761, 0.1188, 0.393], ["Ge", 0.1304, 0.8832, 0.3946], ["Ge", 0.3707, 0.6389, 0.3932], ["Ge", 0.6139, 0.3836, 0.4008], ["Ge", 0.8793, 0.1289, 0.4002], ["Ge", 0.6154, 0.8864, 0.3916], ["Ge", 0.8738, 0.6338, 0.3857], ["Ge", 0.0035, 0.2516, 0.3524], ["Ge", 0.2511, 0.0013, 0.3483], ["Ge", 0.0073, 0.759, 0.3485], ["Ge", 0.2531, 0.5019, 0.3508], ["Ge", 0.5021, 0.2524, 0.3524], ["Ge", 0.7545, 0.0064, 0.3518], ["Ge", 0.5008, 0.7534, 0.3482], ["Ge", 0.7431, 0.4952, 0.35], ["Ge", 0.125, 0.125, 0.3051], ["Ge", 0.375, 0.375, 0.3051], ["Ge", 0.125, 0.625, 0.3051], ["Ge", 0.375, 0.875, 0.3051], ["Ge", 0.625, 0.125, 0.3051], ["Ge", 0.875, 0.375, 0.3051], ["Ge", 0.625, 0.625, 0.3051], ["Ge", 0.875, 0.875, 0.3051], ["Ge", 0.0, 0.0, 0.2615], ["Ge", 0.25, 0.25, 0.2615], ["Ge", 0.0, 0.5, 0.2615], ["Ge", 0.25, 0.75, 0.2615], ["Ge", 0.5, 0.0, 0.2615], ["Ge", 0.75, 0.25, 0.2615], ["Ge", 0.5, 0.5, 0.2615], ["Ge", 0.75, 0.75, 0.2615], ["Ge", 0.125, 0.375, 0.2179], ["Ge", 0.375, 0.125, 0.2179], ["Ge", 0.125, 0.875, 0.2179], ["Ge", 0.375, 0.625, 0.2179], ["Ge", 0.625, 0.375, 0.2179], ["Ge", 0.875, 0.125, 0.2179], ["Ge", 0.625, 0.875, 0.2179], ["Ge", 0.875, 0.625, 0.2179], ["Ge", 0.0, 0.25, 0.1743], ["Ge", 0.25, 0.0, 0.1743], ["Ge", 0.0, 0.75, 0.1743], ["Ge", 0.25, 0.5, 0.1743], ["Ge", 0.5, 0.25, 0.1743], ["Ge", 0.75, 0.0, 0.1743], ["Ge", 0.5, 0.75, 0.1743], ["Ge", 0.75, 0.5, 0.1743], ["Ge", 0.125, 0.125, 0.1308], ["Ge", 0.375, 0.375, 0.1308], ["Ge", 0.125, 0.625, 0.1308], ["Ge", 0.375, 0.875, 0.1308], ["Ge", 0.625, 0.125, 0.1308], ["Ge", 0.875, 0.375, 0.1308], ["Ge", 0.625, 0.625, 0.1308], ["Ge", 0.875, 0.875, 0.1308], ["Ge", 0.0021, 0.0052, 0.0871], ["Ge", 0.2482, 0.2517, 0.0848], ["Ge", 0.0056, 0.4997, 0.0869], ["Ge", 0.2451, 0.7517, 0.0868], ["Ge", 0.5017, 0.0023, 0.0843], ["Ge", 0.7503, 0.2475, 0.0865], ["Ge", 0.4991, 0.5031, 0.0892], ["Ge", 0.7437, 0.7522, 0.0881], ["Ge", 0.1282, 0.382, 0.0397], ["Ge", 0.3784, 0.1328, 0.0405], ["Ge", 0.1243, 0.8817, 0.0428], ["Ge", 0.373, 0.624, 0.0468], ["Ge", 0.6233, 0.3803, 0.0474], ["Ge", 0.8827, 0.1299, 0.0415], ["Ge", 0.6243, 0.8698, 0.04], ["Ge", 0.8814, 0.6348, 0.0483], ["Ge", 0.9848, 0.2789, 0.9949], ["Ge", 0.2728, 0.9822, 0.999], ["Ge", 0.9536, 0.7977, 0.0068], ["Ge", 0.2702, 0.4986, 0.997], ["Ge", 0.4927, 0.2801, 0.9976], ["Ge", 0.7973, 0.9601, 0.0055], ["Ge", 0.4681, 0.7597, 0.9997], ["Ge", 0.7715, 0.4924, 0.009], ["Mg", 0.0015, 0.6707, 0.5831], ["O", 0.7912, 0.4401, 0.6302], ["O", 0.4608, 0.2107, 0.727], ["Mg", 0.9251, 0.7638, 0.5013], ["Mg", 0.8508, 0.9465, 0.7452], ["Lu", 0.9575, 0.3608, 0.6108], ["O", 0.19, 0.9722, 0.6549], ["O", 0.2173, 0.7042, 0.8781], ["O", 0.5366, 0.0609, 0.5617], ["O", 0.6296, 0.9146, 0.6258], ["O", 0.4958, 0.3097, 0.551], ["O", 0.3293, 0.2694, 0.484], ["Mg", 0.2848, 0.3289, 0.7423], ["Mg", 0.3505, 0.6312, 0.9147], ["O", 0.449, 0.7496, 0.638], ["Mg", 0.4109, 0.794, 0.841], ["Lu", 0.2536, 0.7463, 0.6213], ["O", 0.2241, 0.5901, 0.9574], ["O", 0.481, 0.6698, 0.8715], ["O", 0.3835, 0.4476, 0.7079], ["O", 0.599, 0.5959, 0.5843], ["Mg", 0.7434, 0.0493, 0.6155], ["Mg", 0.4502, 0.0951, 0.8623], ["O", 0.3884, 0.1344, 0.8072], ["Mg", 0.4021, 0.7689, 0.5197], ["Mg", 0.1666, 0.5913, 0.512], ["O", 0.8956, 0.4004, 0.4486], ["O", 0.605, 0.1824, 0.8523], ["O", 0.7854, 0.0206, 0.5537], ["Mg", 0.5198, 0.3504, 0.6945], ["O", 0.1491, 0.239, 0.7771], ["O", 0.3342, 0.9401, 0.8664], ["O", 0.6714, 0.4076, 0.709], ["O", 0.2372, 0.0322, 0.9487], ["O", 0.2284, 0.738, 0.4893], ["Lu", 0.1992, 0.9371, 0.5217], ["Lu", 0.9628, 0.2593, 0.8761], ["N", 0.3751, 0.8737, 0.9805], ["O", 0.4949, 0.6073, 0.7747], ["O", 0.3156, 0.7758, 0.7907], ["O", 0.4592, 0.9537, 0.7166], ["O", 0.7404, 0.6339, 0.749], ["Mg", 0.6281, 0.5043, 0.7588], ["Lu", 0.0419, 0.0846, 0.6348], ["Mg", 0.1056, 0.589, 0.6816], ["O", 0.7862, 0.0085, 0.8653], ["Mg", 0.0541, 0.3237, 0.6957], ["Lu", 0.6268, 0.6353, 0.9122], ["Lu", 0.9311, 0.9334, 0.8307], ["O", 0.3221, 0.8677, 0.5694], ["Mg", 0.158, 0.8636, 0.7069], ["Mg", 0.5314, 0.2318, 0.7881], ["O", 0.3425, 0.2161, 0.8922], ["Mg", 0.7452, 0.1211, 0.8219], ["O", 0.7238, 0.2385, 0.5924], ["N", 0.8673, 0.7623, 0.562], ["O", 0.4886, 0.3757, 0.6346], ["N", 0.9389, 0.2277, 0.6592], ["O", 0.8605, 0.3755, 0.9865], ["Lu", 0.7794, 0.548, 0.6861], ["Mg", 0.7654, 0.2823, 0.6599], ["O", 0.0162, 0.9168, 0.4891], ["O", 0.4888, 0.6754, 0.9547], ["Lu", 0.3756, 0.9529, 0.7772], ["O", 0.7728, 0.2671, 0.4949], ["Mg", 0.6452, 0.8936, 0.864], ["O", 0.7323, 0.7742, 0.8951], ["O", 0.7441, 0.4934, 0.5291], ["O", 0.916, 0.071, 0.7816], ["Mg", 0.8128, 0.1832, 0.5434], ["Lu", 0.1621, 0.2374, 0.5403], ["O", 0.0651, 0.719, 0.6371], ["Mg", 0.1604, 0.7697, 0.8144], ["O", 0.572, 0.8089, 0.5414], ["N", 0.3761, 0.8893, 0.4683], ["Mg", 0.4777, 0.9247, 0.5932], ["O", 0.2176, 0.427, 0.5358], ["N", 0.0726, 0.6169, 0.7999], ["O", 0.0855, 0.3808, 0.8521], ["O", 0.1124, 0.1399, 0.8705], ["O", 0.177, 0.2154, 0.604], ["O", 0.9645, 0.7599, 0.9549], ["O", 0.0882, 0.0025, 0.5712], ["O", 0.2343, 0.706, 0.6984], ["Mg", 0.6989, 0.3792, 0.9357], ["O", 0.943, 0.616, 0.6989], ["Mg", 0.8618, 0.8665, 0.9173], ["Lu", 0.917, 0.7982, 0.6642], ["Lu", 0.2893, 0.3863, 0.6534], ["O", 0.3743, 0.3857, 0.9771], ["O", 0.2894, 0.0949, 0.5384], ["Lu", 0.4699, 0.5074, 0.8318], ["O", 0.0095, 0.5834, 0.482], ["O", 0.1128, 0.936, 0.8133], ["O", 0.8261, 0.8271, 0.7943], ["N", 0.9831, 0.853, 0.7222], ["N", 0.5708, 0.255, 0.9516], ["Lu", 0.2467, 0.2563, 0.8331], ["Mg", 0.1637, 0.9738, 0.8693], ["O", 0.6868, 0.1574, 0.767], ["O", 0.7696, 0.7746, 0.4787], ["O", 0.7304, 0.7142, 0.6585], ["O", 0.1593, 0.4623, 0.7247], ["Mg", 0.4683, 0.5802, 0.6226], ["O", 0.9964, 0.5048, 0.5679], ["Mg", 0.6922, 0.337, 0.8504], ["O", 0.1675, 0.672, 0.5652], ["O", 0.1027, 0.4415, 0.6432], ["Lu", 0.1919, 0.5307, 0.8499], ["O", 0.4042, 0.0699, 0.6307], ["O", 0.8423, 0.2718, 0.8251], ["Mg", 0.1946, 0.1796, 0.9229], ["O", 0.7883, 0.9927, 0.9526], ["O", 0.2227, 0.2443, 0.6915], ["Mg", 0.435, 0.3487, 0.9144], ["O", 0.3022, 0.5545, 0.621], ["O", 0.6084, 0.4527, 0.8878], ["Mg", 0.0975, 0.0682, 0.7722], ["Lu", 0.5276, 0.1954, 0.606], ["Lu", 0.0647, 0.424, 0.7795], ["O", 0.5488, 0.8761, 0.8126], ["O", 0.556, 0.0611, 0.4794], ["Mg", 0.9257, 0.9325, 0.5677], ["Lu", 0.5742, 0.8258, 0.6786], ["Lu", 0.9287, 0.6945, 0.7591], ["Mg", 0.2612, 0.0478, 0.597], ["O", 0.6926, 0.9066, 0.7249], ["Lu", 0.9084, 0.4301, 0.5156], ["N", 0.4606, 0.5658, 0.4979], ["Mg", 0.0945, 0.7471, 0.9165], ["O", 0.1364, 0.1197, 0.4681], ["O", 0.7102, 0.5359, 0.9623], ["O", 0.6361, 0.6239, 0.4453], ["Mg", 0.449, 0.1539, 0.5185], ["O", 0.9353, 0.3625, 0.7401], ["N", 0.2974, 0.4389, 0.802], ["Lu", 0.6784, 0.1184, 0.9149], ["O", 0.8958, 0.9636, 0.6297], ["O", 0.5939, 0.3902, 0.8029], ["O", 0.5436, 0.9916, 0.9023], ["Lu", 0.6034, 0.0794, 0.7169], ["O", 0.0175, 0.8788, 0.8873], ["Lu", 0.3151, 0.5958, 0.7475], ["Lu", 0.6518, 0.4151, 0.5782], ["Lu", 0.3183, 0.0823, 0.6897], ["Mg", 0.6399, 0.9723, 0.5246], ["Mg", 0.8498, 0.2378, 0.7653], ["Mg", 0.3901, 0.9469, 0.9234], ["Mg", 0.3861, 0.4088, 0.5188], ["Lu", 0.6431, 0.6424, 0.5132], ["O", 0.6507, 0.1526, 0.6609], ["Mg", 0.6627, 0.7834, 0.7746], ["O", 0.3469, 0.4755, 0.8863], ["O", 0.2273, 0.9971, 0.7399], ["O", 0.7923, 0.2729, 0.9045], ["O", 0.046, 0.2497, 0.9466], ["Lu", 0.6989, 0.7581, 0.5939], ["O", 0.9677, 0.2708, 0.5491], ["Mg", 0.1674, 0.5086, 0.5869]]}, "structure_after_r2scan": {"lattice_angstrom": [[11.361, 0.0, 0.0], [0.0, 11.361, 0.0], [0.0, 0.0, 32.581]], "sites_fractional": [["Ge", 0.0258, 0.0048, 0.4424], ["Ge", 0.2311, 0.2201, 0.4361], ["Ge", 0.9823, 0.5018, 0.4305], ["Ge", 0.2864, 0.7769, 0.4379], ["Ge", 0.4839, 0.9824, 0.4374], ["Ge", 0.7768, 0.2721, 0.4393], ["Ge", 0.4996, 0.5207, 0.441], ["Ge", 0.7269, 0.7305, 0.4263], ["Ge", 0.1287, 0.3754, 0.3951], ["Ge", 0.373, 0.1171, 0.392], ["Ge", 0.1335, 0.8753, 0.3938], ["Ge", 0.3729, 0.6262, 0.3915], ["Ge", 0.6189, 0.3732, 0.3974], ["Ge", 0.8798, 0.1209, 0.3968], ["Ge", 0.6205, 0.8825, 0.3904], ["Ge", 0.8714, 0.6277, 0.3852], ["Ge", 0.0009, 0.2488, 0.3511], ["Ge", 0.2496, 0.9983, 0.348], ["Ge", 0.0055, 0.7549, 0.3485], ["Ge", 0.2495, 0.4991, 0.3494], ["Ge", 0.4996, 0.2492, 0.3507], ["Ge", 0.7537, 0.0032, 0.3497], ["Ge", 0.4993, 0.7506, 0.3485], ["Ge", 0.7415, 0.4924, 0.3489], ["Ge", 0.125, 0.125, 0.3051], ["Ge", 0.375, 0.375, 0.3051], ["Ge", 0.125, 0.625, 0.3051], ["Ge", 0.375, 0.875, 0.3051], ["Ge", 0.625, 0.125, 0.3051], ["Ge", 0.875, 0.375, 0.3051], ["Ge", 0.625, 0.625, 0.3051], ["Ge", 0.875, 0.875, 0.3051], ["Ge", 0.0, 0.0, 0.2615], ["Ge", 0.25, 0.25, 0.2615], ["Ge", 0.0, 0.5, 0.2615], ["Ge", 0.25, 0.75, 0.2615], ["Ge", 0.5, 0.0, 0.2615], ["Ge", 0.75, 0.25, 0.2615], ["Ge", 0.5, 0.5, 0.2615], ["Ge", 0.75, 0.75, 0.2615], ["Ge", 0.125, 0.375, 0.2179], ["Ge", 0.375, 0.125, 0.2179], ["Ge", 0.125, 0.875, 0.2179], ["Ge", 0.375, 0.625, 0.2179], ["Ge", 0.625, 0.375, 0.2179], ["Ge", 0.875, 0.125, 0.2179], ["Ge", 0.625, 0.875, 0.2179], ["Ge", 0.875, 0.625, 0.2179], ["Ge", 0.0, 0.25, 0.1743], ["Ge", 0.25, 0.0, 0.1743], ["Ge", 0.0, 0.75, 0.1743], ["Ge", 0.25, 0.5, 0.1743], ["Ge", 0.5, 0.25, 0.1743], ["Ge", 0.75, 0.0, 0.1743], ["Ge", 0.5, 0.75, 0.1743], ["Ge", 0.75, 0.5, 0.1743], ["Ge", 0.125, 0.125, 0.1308], ["Ge", 0.375, 0.375, 0.1308], ["Ge", 0.125, 0.625, 0.1308], ["Ge", 0.375, 0.875, 0.1308], ["Ge", 0.625, 0.125, 0.1308], ["Ge", 0.875, 0.375, 0.1308], ["Ge", 0.625, 0.625, 0.1308], ["Ge", 0.875, 0.875, 0.1308], ["Ge", 0.0026, 0.0047, 0.0873], ["Ge", 0.2493, 0.2499, 0.0846], ["Ge", 0.0059, 0.498, 0.0875], ["Ge", 0.2466, 0.7502, 0.0872], ["Ge", 0.5012, 0.0011, 0.0845], ["Ge", 0.7507, 0.2472, 0.0866], ["Ge", 0.4999, 0.5019, 0.0893], ["Ge", 0.744, 0.7505, 0.0884], ["Ge", 0.127, 0.3798, 0.0394], ["Ge", 0.3768, 0.1287, 0.0393], ["Ge", 0.1244, 0.8787, 0.0431], ["Ge", 0.3733, 0.6221, 0.0465], ["Ge", 0.6234, 0.3786, 0.0467], ["Ge", 0.8808, 0.1273, 0.0411], ["Ge", 0.6232, 0.8678, 0.0401], ["Ge", 0.8807, 0.6309, 0.0489], ["Ge", 0.9838, 0.2756, 0.9947], ["Ge", 0.2719, 0.9746, 0.9981], ["Ge", 0.9539, 0.7928, 0.0084], ["Ge", 0.2687, 0.4966, 0.997], ["Ge", 0.4931, 0.277, 0.9977], ["Ge", 0.7973, 0.9554, 0.0065], ["Ge", 0.4683, 0.757, 0.9997], ["Ge", 0.7736, 0.4891, 0.0088], ["Mg", 0.9875, 0.6692, 0.5863], ["O", 0.8128, 0.4237, 0.6365], ["O", 0.4644, 0.2086, 0.7274], ["Mg", 0.9143, 0.7638, 0.5027], ["Mg", 0.8476, 0.9402, 0.7488], ["Lu", 0.9834, 0.3313, 0.6117], ["O", 0.1977, 0.9499, 0.6577], ["O", 0.2218, 0.7003, 0.8781], ["O", 0.5121, 0.0476, 0.5611], ["O", 0.6254, 0.919, 0.628], ["O", 0.415, 0.273, 0.553], ["O", 0.3024, 0.2599, 0.4814], ["Mg", 0.3114, 0.3155, 0.7449], ["Mg", 0.3553, 0.6263, 0.9162], ["O", 0.4507, 0.757, 0.6386], ["Mg", 0.408, 0.7864, 0.8423], ["Lu", 0.2498, 0.7576, 0.6302], ["O", 0.223, 0.5875, 0.9565], ["O", 0.484, 0.6659, 0.8728], ["O", 0.4147, 0.4539, 0.7133], ["O", 0.5984, 0.5994, 0.5819], ["Mg", 0.7382, 0.0542, 0.621], ["Mg", 0.4522, 0.0913, 0.8629], ["O", 0.3914, 0.1312, 0.8074], ["Mg", 0.4144, 0.8074, 0.5211], ["Mg", 0.1617, 0.5914, 0.5101], ["O", 0.8866, 0.3885, 0.4515], ["O", 0.6087, 0.174, 0.8515], ["O", 0.7762, 0.0223, 0.5575], ["Mg", 0.5361, 0.3385, 0.6912], ["O", 0.1582, 0.2314, 0.7753], ["O", 0.3349, 0.9366, 0.865], ["O", 0.6847, 0.3936, 0.7115], ["O", 0.234, 0.0235, 0.9474], ["O", 0.2345, 0.7295, 0.4863], ["Lu", 0.1671, 0.8815, 0.5331], ["Lu", 0.9638, 0.254, 0.8768], ["N", 0.3702, 0.8636, 0.9783], ["O", 0.508, 0.6122, 0.781], ["O", 0.3153, 0.769, 0.7901], ["O", 0.4683, 0.9517, 0.718], ["O", 0.7371, 0.621, 0.7506], ["Mg", 0.6186, 0.4895, 0.7584], ["Lu", 0.0399, 0.0543, 0.6395], ["Mg", 0.1015, 0.5853, 0.6834], ["O", 0.789, 0.005, 0.867], ["Mg", 0.0719, 0.3058, 0.6966], ["Lu", 0.6314, 0.6321, 0.9128], ["Lu", 0.9286, 0.9201, 0.8333], ["O", 0.323, 0.8615, 0.5724], ["Mg", 0.1611, 0.8548, 0.7137], ["Mg", 0.5404, 0.2204, 0.7902], ["O", 0.3409, 0.2091, 0.8924], ["Mg", 0.7525, 0.1148, 0.8225], ["O", 0.6925, 0.2444, 0.5823], ["N", 0.8552, 0.7562, 0.561], ["O", 0.5033, 0.3952, 0.6325], ["N", 0.9489, 0.2093, 0.6616], ["O", 0.8609, 0.3724, 0.9853], ["Lu", 0.782, 0.5434, 0.6899], ["Mg", 0.7892, 0.283, 0.6749], ["O", 0.0112, 0.9102, 0.4861], ["O", 0.4928, 0.6693, 0.9557], ["Lu", 0.3825, 0.949, 0.7792], ["O", 0.7496, 0.2172, 0.4863], ["Mg", 0.6462, 0.8906, 0.8648], ["O", 0.7379, 0.7691, 0.8935], ["O", 0.7444, 0.4777, 0.532], ["O", 0.9174, 0.0627, 0.7855], ["Mg", 0.7996, 0.1836, 0.5407], ["Lu", 0.1537, 0.2271, 0.5352], ["O", 0.0577, 0.7115, 0.6395], ["Mg", 0.1633, 0.7628, 0.8177], ["O", 0.5794, 0.8047, 0.5375], ["N", 0.394, 0.871, 0.4612], ["Mg", 0.4669, 0.9273, 0.6024], ["O", 0.1985, 0.4316, 0.5332], ["N", 0.077, 0.6104, 0.7999], ["O", 0.0872, 0.3727, 0.8504], ["O", 0.113, 0.1346, 0.87], ["O", 0.1365, 0.1889, 0.5984], ["O", 0.9674, 0.7521, 0.9567], ["O", 0.0732, 0.9588, 0.5798], ["O", 0.2374, 0.6997, 0.6988], ["Mg", 0.6996, 0.3753, 0.9359], ["O", 0.9439, 0.6102, 0.7038], ["Mg", 0.8652, 0.8572, 0.9197], ["Lu", 0.9094, 0.7933, 0.6697], ["Lu", 0.2977, 0.4145, 0.6627], ["O", 0.3714, 0.3816, 0.9777], ["O", 0.2501, 0.0624, 0.5321], ["Lu", 0.4756, 0.5001, 0.8358], ["O", 0.0075, 0.5757, 0.4794], ["O", 0.1108, 0.9264, 0.815], ["O", 0.8145, 0.8179, 0.7961], ["N", 0.9849, 0.8472, 0.7264], ["N", 0.5678, 0.2533, 0.9506], ["Lu", 0.2469, 0.2477, 0.8336], ["Mg", 0.1633, 0.9672, 0.8708], ["O", 0.6953, 0.1508, 0.7668], ["O", 0.7668, 0.7556, 0.477], ["O", 0.7274, 0.7023, 0.6582], ["O", 0.179, 0.4593, 0.7221], ["Mg", 0.4672, 0.5883, 0.6197], ["O", 0.9903, 0.5008, 0.5744], ["Mg", 0.6954, 0.3315, 0.8509], ["O", 0.1418, 0.6903, 0.5591], ["O", 0.1129, 0.4331, 0.6438], ["Lu", 0.1939, 0.5225, 0.8521], ["O", 0.3926, 0.0731, 0.63], ["O", 0.8454, 0.2688, 0.8257], ["Mg", 0.1931, 0.1731, 0.9235], ["O", 0.7872, 0.9848, 0.9533], ["O", 0.244, 0.2474, 0.689], ["Mg", 0.4278, 0.34, 0.9173], ["O", 0.2993, 0.5668, 0.6194], ["O", 0.6179, 0.4538, 0.8864], ["Mg", 0.0991, 0.059, 0.7748], ["Lu", 0.5123, 0.2004, 0.6006], ["Lu", 0.0783, 0.418, 0.7776], ["O", 0.5474, 0.8675, 0.8139], ["O", 0.5404, 0.0557, 0.4798], ["Mg", 0.9057, 0.9235, 0.5734], ["Lu", 0.5834, 0.8222, 0.6814], ["Lu", 0.9275, 0.6886, 0.7632], ["Mg", 0.2526, 0.0446, 0.5939], ["O", 0.7153, 0.9208, 0.713], ["Lu", 0.916, 0.4386, 0.5202], ["N", 0.4678, 0.5269, 0.4941], ["Mg", 0.1037, 0.7391, 0.9205], ["O", 0.1123, 0.1313, 0.4592], ["O", 0.715, 0.5331, 0.9618], ["O", 0.6294, 0.6147, 0.4418], ["Mg", 0.413, 0.1273, 0.5185], ["O", 0.9476, 0.3488, 0.7384], ["N", 0.2994, 0.4381, 0.8023], ["Lu", 0.6802, 0.1129, 0.9157], ["O", 0.8824, 0.9524, 0.6335], ["O", 0.5908, 0.3811, 0.8036], ["O", 0.5438, 0.9871, 0.9027], ["Lu", 0.6126, 0.0804, 0.7155], ["O", 0.0205, 0.868, 0.8893], ["Lu", 0.3233, 0.5938, 0.752], ["Lu", 0.6782, 0.4261, 0.5923], ["Lu", 0.3248, 0.0771, 0.6911], ["Mg", 0.6317, 0.9782, 0.5271], ["Mg", 0.8605, 0.2308, 0.7677], ["Mg", 0.3892, 0.9421, 0.9227], ["Mg", 0.3652, 0.3952, 0.5172], ["Lu", 0.6371, 0.6235, 0.5144], ["O", 0.6556, 0.1722, 0.6615], ["Mg", 0.6463, 0.7407, 0.7857], ["O", 0.3503, 0.4694, 0.888], ["O", 0.2318, 0.9934, 0.7419], ["O", 0.7917, 0.2668, 0.9047], ["O", 0.0456, 0.247, 0.946], ["Lu", 0.6909, 0.7641, 0.5937], ["O", 0.9591, 0.2678, 0.5436], ["Mg", 0.1635, 0.5156, 0.5874]]}, "definitions": "The barrier for holes is the channel's valence edge less the insulator's, and that for electrons is the insulator's conduction edge less the channel's. By our own rule, the glass's valence edge passes over one filled level for every 20 anions, which in oxides usually puts it 0.2 to 0.7 eV under the highest, and with nitrogen can put it further. Its conduction edge passes over up to as many empty levels that are spread over fewer than ten atoms.", "run_times": ["r²SCAN and HSE06 on the channel's crystal in our DFT code (8 atoms): 44 s on 16 vCPUs (Intel Xeon).", "melt, quench and vibrations of the glass with PET-MAD, 6 runs (118 atoms): 1,874 to 3,359 s each on 4 vCPUs (AMD EPYC, Intel Xeon).", "r²SCAN relaxation of the glass in our DFT code, 6 runs (118 atoms): 185 to 870 s each on 16 vCPUs (AMD EPYC, Intel Xeon).", "levels of the glass in our DFT code, once with HSE06 and twice with dielectric-dependent PBE0, 6 runs (118 atoms): 615 to 1,138 s each on 16 vCPUs (AMD EPYC, Intel Xeon).", "melt and quench of the insulator on the channel with PET-MAD, 10 runs (247 atoms): 731 to 3,007 s each on 16 vCPUs (AMD EPYC, Intel Xeon).", "r²SCAN relaxation of the stack in our DFT code, 10 runs (247 atoms): 397 to 1,429 s each on 16 vCPUs (AMD EPYC, Intel Xeon)."]}